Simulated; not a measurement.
{"formula": "Sr6V9O2S22", "space_group": "P-1", "property": "a calculation that gave no result", "of": {"calculation": "a fit to the energies of spin orders", "settings": {"transition": "Curie"}}, "method": {"name": "a fit to the energies of spin orders, for the crystal as relaxed in r²SCAN", "program": "The DFT code for the ground state"}, "notes": ["The remaining notes are on the crystal's structure and ground state.", "r²SCAN can choose the wrong magnetic order, or give one to a crystal that really has none."], "caution": "The crystal's structure or ground state is in some doubt; see the notes after the results.", "structure": {"cell": {"a": 8.935, "b": 12.647, "c": 15.491, "alpha": 78.9, "beta": 89.97, "gamma": 69.87}, "sites": [["Sr", "2i", 0.0202, 0.1617, 0.2958], ["Sr", "2i", 0.0981, 0.1687, 0.0125], ["Sr", "2i", 0.1296, 0.1713, 0.6198], ["Sr", "2i", 0.3672, 0.8429, 0.8812], ["Sr", "2i", 0.4095, 0.8309, 0.498], ["Sr", "2i", 0.4645, 0.8312, 0.2032], ["V", "2i", 0.0182, 0.9584, 0.1715], ["V", "2i", 0.0542, 0.5033, 0.6087], ["V", "2i", 0.1022, 0.4994, 0.8085], ["V", "2i", 0.1996, 0.4955, 0.0391], ["V", "2i", 0.2391, 0.4991, 0.2427], ["V", "2i", 0.3258, 0.5009, 0.4766], ["V", "2i", 0.3737, 0.5046, 0.6762], ["V", "2i", 0.4631, 0.4985, 0.9048], ["V", "2i", 0.4792, 0.0347, 0.3273], ["O", "2i", 0.0548, 0.895, 0.8501], ["O", "2i", 0.4488, 0.1112, 0.6493], ["S", "2i", 0.0168, 0.3921, 0.0787], ["S", "2i", 0.046, 0.9093, 0.5132], ["S", "2i", 0.05, 0.6209, 0.1353], ["S", "2i", 0.0981, 0.3747, 0.296], ["S", "2i", 0.122, 0.6055, 0.3548], ["S", "2i", 0.1479, 0.8998, 0.2984], ["S", "2i", 0.1621, 0.3848, 0.5053], ["S", "2i", 0.1722, 0.9029, 0.0699], ["S", "2i", 0.1799, 0.1012, 0.8269], ["S", "2i", 0.1867, 0.6345, 0.5638], ["S", "2i", 0.2387, 0.3714, 0.7193], ["S", "2i", 0.2631, 0.6181, 0.7821], ["S", "2i", 0.3039, 0.3813, 0.932], ["S", "2i", 0.3203, 0.907, 0.6751], ["S", "2i", 0.3256, 0.0933, 0.4281], ["S", "2i", 0.329, 0.6293, 0.9931], ["S", "2i", 0.3472, 0.0931, 0.2004], ["S", "2i", 0.3875, 0.3751, 0.1507], ["S", "2i", 0.4176, 0.6052, 0.2075], ["S", "2i", 0.4468, 0.3927, 0.3654], ["S", "2i", 0.4548, 0.0909, 0.9848], ["S", "2i", 0.4743, 0.6228, 0.4165]], "relaxed_in": "r²SCAN", "starting_structure": "a measured one from the Crystallography Open Database"}, "ground_state": {"method": "r²SCAN", "program": "dft", "energy_above_hull_meV_per_atom": 0, "magnetic_order": "ferromagnetic", "kind_of_order_is_decided_in_this_method": false}, "notes_on_the_results": {"notes": ["With 28 spins in its cell and this symmetry, our own scripts can't choose the fit's orders within the memory and time that they are given here.", "The remaining notes are on the crystal's structure and ground state.", "The crystal's relaxation began in space group R-3 with 39 atoms in the primitive cell, and didn't keep that symmetry.", "The magnetic order is undecided, since an order that lay near or below parallel spins in rougher runs has no final run on this structure.", "Without a U, the gap in r²SCAN of a compound with moments on an open d shell can be several times too narrow."]}}